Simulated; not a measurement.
{"formula": "La6PtIn3", "space_group": "Pnnm", "property": "electric field gradients and quadrupole couplings", "method": {"name": "r²SCAN", "program": "dft", "known_error": "These runs use's own PAW data, which differ from the ground state's."}, "notes": ["The gradients are for atoms at rest. Vzz is the tensor's principal value of largest size. A coupling is the size of eQVzz/h, for the isotope's tabulated quadrupole moment Q (Stone, IAEA, INDC(NDS)-0833, 2021). A site's number counts its element's sites in the structure's order.", "Spin–orbit coupling is left out, which can move the gradients at and beside Pt and In. In our tests it moved some heavy elements' by next to nothing, and Bi's in Bi₂Se₃ by over half.", "We haven't compared a gradient at Pt with measurement, so the known error doesn't cover it."], "caution": "Some of these results are doubtful; see the notes after them.", "structure": {"cell": {"a": 9.63, "b": 11.785, "c": 5.614}, "sites": [["La", "4g", 0.0035, 0.2352, 0], ["La", "4g", 0.3214, 0.945, 0], ["La", "4g", 0.3429, 0.562, 0], ["Pt", "2a", 0, 0, 0], ["In", "2c", 0, 0.5, 0], ["In", "4g", 0.3375, 0.2478, 0]], "relaxed_in": "r²SCAN", "starting_structure": "a calculated one from the Alexandria database"}, "values": {"sites": {"La1": {"Vzz_1e21_V_per_m2": -4.39, "asymmetry": 0.04, "isotope": "139La", "quadrupole_coupling_size_MHz": 21.9, "highest_NQR_line_MHz": 4.69}, "La2": {"Vzz_1e21_V_per_m2": -4.48, "asymmetry": 0.45, "isotope": "139La", "quadrupole_coupling_size_MHz": 22.3, "highest_NQR_line_MHz": 4.69}, "La3": {"Vzz_1e21_V_per_m2": 2.24, "asymmetry": 0.93, "isotope": "139La", "quadrupole_coupling_size_MHz": 11.2, "highest_NQR_line_MHz": 2.17}, "Pt": {"Vzz_1e21_V_per_m2": 42.7, "asymmetry": 0.39, "Vzz_axis": "along b (towards a neighbouring La)"}, "In1": {"Vzz_1e21_V_per_m2": 12.7, "asymmetry": 0.13, "isotope": "115In", "quadrupole_coupling_size_MHz": 238, "highest_NQR_line_MHz": 39.6}, "In2": {"Vzz_1e21_V_per_m2": 6.12, "asymmetry": 0.35, "isotope": "115In", "quadrupole_coupling_size_MHz": 114, "highest_NQR_line_MHz": 18.8}}}, "ground_state": {"method": "r²SCAN", "program": "dft", "energy_above_hull_meV_per_atom": 74, "magnetic_order": "none"}, "notes_on_the_results": {"notes": ["By Löwdin's projections in the DFT code, Pt's d orbitals hold 8.88 electrons, and dxy + dx²−y² − (dxz + dyz)/2 − dz² is +0.09, with z along the axis of Vzz. These counts move charge from anions to cations, so they compare only between sites with like neighbours, and to about 0.03 electron. A positive imbalance makes Vzz more positive, but uneven p orbitals, which aren't counted, often outweigh it.", "The gradient at Pt is what is left of large parts that cancel.", "At La1, La2, La3, In1 and In2, a coarser mesh of k-points may change the gradient by up to a quarter, or by 0.04 × 10²¹ V/m² where it is small.", "Where the asymmetry is near 1, Vzz's sign and axis say little."]}, "run_times": {"this_property": ["r²SCAN single point with electric field gradients (20 atoms, 320 k-points): 2.9 min on 4 vCPUs (Intel Xeon).", "r²SCAN single point with electric field gradients on a coarser k-mesh as a check (20 atoms, 144 k-points): 79 s on 4 vCPUs (Intel Xeon).", "r²SCAN single point (20 atoms, 144 k-points): 42 s on 16 vCPUs (Intel Xeon).", "Together these used 28 vCPU-minutes."]}}